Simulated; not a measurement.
{"formula": "NbVF6", "space_group": "P-1", "property": "band gap and magnetic moments under pressure", "method": {"name": "r²SCAN+U (U = 1 eV on V), from cells of slightly less and more volume with the shape and atoms relaxed, at 0 K", "program": "dft", "known_error": "In our tests of r²SCAN on nine mostly stiff crystals without moments, the gap's dE/d ln V was on average 1.0 eV from the measured one and its dE/dP 7 meV per GPa, though a soft crystal's error per GPa can be many times that, and those tests say nothing of a magnet's slopes."}, "notes": ["The remaining notes are on the crystal's structure and ground state.", "r²SCAN+U can choose the wrong magnetic order, or give one to a crystal that really has none."], "caution": "Some of these results are doubtful; see the notes after them.", "structure": {"cell": {"a": 5.246, "b": 5.26, "c": 5.531, "alpha": 64.7, "beta": 63.33, "gamma": 61.99}, "sites": [["Nb", "1a", 0, 0, 0], ["V", "1h", 0.5, 0.5, 0.5], ["F", "2i", 0.1475, 0.3409, 0.768], ["F", "2i", 0.2276, 0.8491, 0.2682], ["F", "2i", 0.3723, 0.7545, 0.7575]], "relaxed_in": "r²SCAN+U (U = 1 eV on V)", "starting_structure": "a calculated one from the Materials Project"}, "values": {"gap_slope_with_pressure_meV_per_GPa": 38.5, "gap_slope_with_log_volume_eV": -0.38, "least_direct_gap_slope_with_log_volume_eV": 1.36, "log_moment_slope_with_log_volume": 0.0, "hydrostatic_bulk_modulus_GPa": 10.0}, "ground_state": {"method": "r²SCAN+U", "program": "dft", "energy_above_hull_meV_per_atom": 5, "band_gap_eV": 0.54, "magnetic_order": "ferromagnetic"}, "notes_on_the_results": {"notes": ["With 2% less and more volume (steps of 0.02 in ln V), and the shape and atoms relaxed, in the same magnetic order, the pressure changes by +0.22 and −0.18 GPa, which is a bulk modulus of 10.0 GPa. Each 1% of volume changes a by 0.52%, b by 0.70% and c by 0.06%, and the angles too.", "The r²SCAN+U gap changes by +6 meV when squeezed and by −9 meV when stretched, so dE/d ln V is −0.38 eV and dE/dP is 38.5 meV per GPa.", "The least direct gap changes by −25 meV when squeezed and by +30 meV when stretched, so its dE/d ln V is 1.36 eV and its dE/dP is −136.4 meV per GPa.", "The integral of the spin density's size, which is 0.51 μB per atom, changes by −0.01% when squeezed and by +0.01% when stretched, so d ln m/d ln V is 0.00. The net moment doesn't change.", "A slope of under 1 eV in the volume is within the method's error, so even its sign is unsure.", "The remaining notes are on the crystal's structure and ground state.", "The crystal's relaxation began in space group R-3 with 8 atoms in the primitive cell, and didn't keep that symmetry.", "The crystal has moments on Nb, which has no U, and in our tests on such compounds the gap in r²SCAN+U was typically a third of HSE06's."]}, "run_times": {"this_property": ["r²SCAN+U relaxation in a fixed cell, 11 runs (8 atoms, 7×7×7 k-mesh, spin-polarised): from 15 s (1 step) to 57 s (6 steps) on 16 vCPUs (AMD EPYC), summing to 7.2 min.", "r²SCAN+U single point with band energies, 3 runs (8 atoms, 7×7×7 k-mesh, spin-polarised): from 15 s (bands at 129 k-points) to 17 s (bands at 128 k-points) on 16 vCPUs (AMD EPYC), summing to 49 s.", "Together these used 2.1 vCPU-hours."]}}